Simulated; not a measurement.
{"formula": "PdIr2O6", "space_group": "P321", "property": "relaxed structure and formation energy", "method": {"name": "r²SCAN", "program": "Our DFT code, and our DFT code for spin–orbit coupling, in r²SCAN's locally collinear form", "known_error": "On oxides and halides in our tests, it missed measured formation enthalpies by 0.07 eV per atom and volumes by 1% on average. Its competing phases and elements may have used any of our builds. Put on one zero, their energies agreed within 0.13 meV per atom in nine of ten, but about one magnetic run in fifty ended in another state."}, "notes": ["A learned potential took the relaxation's first steps, and DFT finished it. No distortion of lower symmetry was looked for, except any that an order of spins or orbitals brings, so the crystal may be unstable against one.", "The values with spin–orbit coupling rest on a further run, with no atom moved and the spins started along c. All the others leave it out. In our tests on six compounds, our DFT code and VASP differed by 0.01 eV per atom on average in the coupling's effect on the formation energy.", "The hull is built from a list of measured and predicted phases of these elements, in the same method. Most of those were relaxed by a learned potential and then loosely by DFT, which in a few left the potential's cell as it was.", "In our tests the cohesive energies of 22 transition metals missed by 0.4 eV per atom on average, and a compound carries its elements' errors in proportion.", "A label such as Pd1 counts that element's sites, in the structure's order.", "The formation energy is relative to fcc Pd (ferromagnetic in r²SCAN, unlike the real metal; the moments lower that metal by about 10 meV per Pd atom), fcc Ir and O₂ molecules.", "Our list of phases has no other structure of this formula, so none was compared.", "With spin–orbit coupling a gap in r²SCAN is usually too narrow, so it needn't be nearer the real one than the gap without.", "The magnetic orders were compared without spin–orbit coupling, which is strong on Ir, and can change which is lowest.", "r²SCAN can choose the wrong magnetic order, or give one to a crystal that really has none."], "caution": "Some of these results are doubtful; see the notes after them.", "structure": {"cell": {"a": 8.733, "c": 4.283}, "sites": [["Pd", "1a", 0, 0, 0], ["Pd", "2d", "1/3", "2/3", 0.4941], ["Ir", "3e", 0.3505, 0, 0], ["Ir", "3f", 0.6845, 0, 0.5], ["O", "6g", 0.1027, 0.2242, 0.2403], ["O", "6g", 0.1099, 0.5761, 0.2458], ["O", "6g", 0.2121, 0.4415, 0.7381]], "relaxed_in": "r²SCAN", "before_relaxation": {"source": "a calculated one from the Alexandria database", "space_group": "P321", "cell": {"a": 8.836, "c": 4.336}, "sites": [["Pd", "1a", 0, 0, 0], ["Pd", "2d", "1/3", "2/3", 0.4976], ["Ir", "3e", 0.35, 0, 0], ["Ir", "3f", 0.6829, 0, 0.5], ["O", "6g", 0.1035, 0.2256, 0.2436], ["O", "6g", 0.1082, 0.5727, 0.2468], ["O", "6g", 0.2188, 0.4426, 0.7495]]}}, "values": {"formation_energy_eV_per_atom": -0.73, "energy_above_hull_meV_per_atom": 65, "cohesive_energy_eV_per_atom": 4.66, "band_gap_eV": 0.12, "gap_is_direct": false, "least_direct_gap_eV": 0.16, "density_g_per_cm3": 10.34, "volume_Å3_per_atom": 10.48, "magnetic_order": "ferrimagnetic", "kind_of_order_is_decided_in_this_method": true, "net_moment_μB_per_formula_unit": 0.0, "formation_energy_with_spin_orbit_eV_per_atom": -0.754, "band_gap_with_spin_orbit_eV": 0.0, "dimensions_of_bonding": 3, "is_polar": false, "nearest_neighbours_Å": {"Ir–O": 1.96, "Pd–O": 1.99}, "neighbours": {"Pd1 and Pd2": "6 O at 1.99 to 2.00 Å [PdO₆ octahedron, angles 81 to 96°]", "Ir1 and Ir2": "6 O at 1.96 to 2.02 Å [IrO₆ octahedron, angles 79 to 99°]", "O1, O2 and O3": "2 Ir at 1.96 to 2.02 Å and 1 Pd at 1.99 to 2.00 Å"}, "shortest_distances_of_other_pairs_Å": {"Pd–Ir": 2.99, "Ir–Ir": 3.62}, "lowest_mixture_of_other_formulas": [{"formula": "PdIrO4", "space_group": "P2/m", "share_of_atoms": 0.667, "formation_energy_eV_per_atom": -0.719, "structure_is_from": "our own calculations"}, {"formula": "IrO2", "space_group": "P4_2/mnm", "share_of_atoms": 0.333, "formation_energy_eV_per_atom": -0.949, "structure_is_from": "the Materials Project"}], "energy_above_that_mixture_meV_per_atom": 65}, "notes_on_the_results": {"notes": ["Through its 6 O, each Pd shares edges with 3 Ir, and corners with 6 Ir. Through its 6 O, Ir1 shares an edge with 1 Pd, and corners with 4 Pd and 6 Ir (Ir–O–Ir 131°). Through its 6 O, Ir2 shares edges with 2 Pd, and corners with 2 Pd and 6 Ir (Ir–O–Ir 131°).", "The band gap runs from the top of the valence bands at a point near k = (0, 0.26, 0.11) in the spin of the negative moments to the bottom of the conduction bands at a point near k = (0.16, 0, 0.24) in the other. The least direct gap within one spin lies at a point near k = (0.1, 0, 0.3). Here k is in the reciprocal axes of the conventional cell.", "With spin–orbit coupling any gap is at most 0.01 eV.", "Without a U, the gap in r²SCAN of a compound with moments on an open d shell can be several times too narrow.", "The two runs' gaps are none with the coupling and 0.13 eV without it, where one under 0.05 eV counts as none. With the coupling, single spins ended up to 69° from their starting order and axis, so its changes include that.", "With spin–orbit coupling, Ir's spin density can point many ways within each atom, and r²SCAN has no unique form for that. The run with it takes the locally collinear form, which follows the spin's direction at each point. The gap and Ir's spin can depend strongly on that choice, and on the code. The projected form, which is our DFT code's default and takes only the spin along one axis, tends to give narrower gaps, and the multicollinear form wider ones. None is known to be the most accurate. We haven't tested this form's energies or densities of states against another code."]}, "run_times": {"relaxation_and_ground_state": ["The learned potential PET-MAD, first guess at the structure, which DFT may not use (27 atoms): 12 s on 4 vCPUs (AMD EPYC).", "Our DFT code, r²SCAN single point, 2 runs (27 atoms): 24 s (84 k-points, light settings) and 36 s (36 k-points, spin-polarised) on 4 vCPUs (Intel Xeon).", "Our DFT code, r²SCAN single point, 21 runs (spin-polarised): from 14 s (27 atoms, 84 k-points, light settings) to 2.2 min (27 atoms, 360 k-points) on 16 vCPUs (Intel Xeon), summing to 16 min.", "Our DFT code, r²SCAN relaxation, 3 runs (spin-polarised): from 46 s (54 atoms, 48 k-points, 4 steps) to 89 s (27 atoms, 84 k-points, 5 steps) on 16 vCPUs (Intel Xeon), summing to 3.6 min.", "Our DFT code, r²SCAN single point with band energies, 3 runs (27 atoms, 360 k-points, spin-polarised): from 2.5 min (bands at 136 k-points) to 3.6 min (bands at 59 k-points) on 16 vCPUs (Intel Xeon), summing to 9.1 min.", "Our DFT code, r²SCAN single point with band energies (27 atoms, 45 k-points, bands at 22 k-points, spin-polarised): 75 s on 16 vCPUs (Intel Xeon).", "Our DFT code, r²SCAN+SOC single point with band energies (27 atoms, 45 k-points, bands at 22 k-points, with a search for the band edges over many further k-points): 7.0 min on 16 vCPUs (Intel Xeon).", "Together these used 10 vCPU-hours."]}}